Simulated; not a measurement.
{"formula": "Se", "space_group": "C222_1", "property": "dielectric response", "method": {"name": "r²SCAN perturbation theory for the field, and r²SCAN+rVV10 finite displacements for the vibrations, at 0 K", "program": "dft", "known_error": "In our tests against measurements, in r²SCAN, electronic permittivities of main-group and closed-shell compounds were typically 4% too high (65 crystals), and static ones under 20 were 4% off (85, mostly measured at room temperature)."}, "notes": ["In our tests on crystals that have gaps under 1.5 eV and no Pb or Bi, the electronic permittivity was up to 40% off.", "The indices and the reflectance, at normal incidence, hold well below the gap and above the vibrations, and the polarisability is by Clausius and Mossotti's relation. A single permittivity is a mean over directions, and the single index and the reflectance follow from the mean electronic permittivity. The principal indices are listed lowest first, and the birefringence is their spread.", "Tensors have x along a and y in the plane of a and b, and a Born tensor is that of the atom at its site's listed position, with a row for each direction of the field.", "The listed frequencies are harmonic, at Γ and transverse, with each degenerate set given once. Stability away from Γ wasn't calculated.", "The static permittivity is for a cell that keeps its shape, so it leaves out any part from a piezoelectric strain.", "The remaining notes are on the crystal's structure and ground state.", "The gap in r²SCAN+rVV10 is typically 20 to 30% too narrow, by our tests."], "caution": "The crystal's structure or ground state is in some doubt; see the notes after the results.", "structure": {"cell": {"a": 5.477, "b": 8.502, "c": 5.02}, "sites": [["Se", "8c", 0.1933, 0.1049, 0.1689]], "relaxed_in": "r²SCAN+rVV10", "starting_structure": "a calculated one from the Alexandria database"}, "values": {"static_permittivity": 8.16, "electronic_permittivity": 7.9, "ionic_permittivity": 0.26, "refractive_index": 2.81, "principal_refractive_indices": [2.535, 2.759, 3.108], "birefringence": 0.573, "reflectance_below_the_gap": 0.226, "electronic_polarisability_Å3_per_formula_unit": 4.86, "static_permittivity_tensor": [[7.67, 0, 0], [0, 6.76, 0], [0, 0, 10.1]], "electronic_permittivity_tensor": [[7.61, 0, 0], [0, 6.43, 0], [0, 0, 9.66]], "born_charges_e": [{"site": "Se", "mean": 0.0, "tensor": [[0, -0.17, 0.08], [-0.54, 0, 0.6], [-0.18, 0.16, 0]]}], "infrared_active_frequencies_cm-1": [56, 105, 127, 139, 213, 296], "permittivity_that_each_adds": [0.13, 0.02, 0.07, 0.0, 0.0, 0.04], "other_optical_frequencies_cm-1": [84, 185, 277], "highest_polar_longitudinal_frequency_cm-1": 298}, "measured": ["Measured on Se (amorphous): electronic permittivity 5.95 (square of refractive index).", "Measured on Se (trigonal selenium, P3121): highest zone-centre phonon 237 cm⁻¹ (single crystal, A1, Raman).", "Measured on Se (P3221): highest zone-centre phonon 237 cm⁻¹ (Raman-active A1 mode).", "Measured on Se (trigonal, P3121): highest zone-centre phonon 233 cm⁻¹ (vibrational spectroscopy).", "Measured on Se (amorphous): refractive index 2.46 (long-wavelength limit).", "Measured on Se (amorphous, glassy): refractive index 2.78 (at 589.3 nm).", "Measured on Se (amorphous, glassy): refractive index 2.98 (at 589.3 nm).", "Measured on Se (trigonal, P3121): size of the birefringence 1.04.", "Measured on Se (amorphous): static permittivity 6.", "Measured on Se (amorphous): static permittivity 6 (approximate)."], "ground_state": {"method": "r²SCAN+rVV10", "program": "dft", "energy_above_hull_meV_per_atom": 39, "magnetic_order": "none"}, "notes_on_the_results": {"notes": ["Of the 0.26 that the ions add to the mean permittivity, 0.13 comes from the vibration at 56 cm⁻¹ (kinetic energy 100% Se), 0.07 from that at 127 cm⁻¹ (100% Se) and 0.04 from that at 296 cm⁻¹ (100% Se). The polar vibrations' mean frequency, weighted by what each adds and taken over inverse squares, is 73 cm⁻¹.", "The remaining notes are on the crystal's structure and ground state.", "The crystal's relaxation began in space group P2_1 with 4 atoms in the primitive cell, and ended within 0.03 Å of the higher symmetry of space group C222_1.", "Another structure of this formula, a measured one (COD 9008579) in space group P3_221, lies 39 meV per atom below the crystal."]}, "run_times": {"this_property": ["r²SCAN+rVV10 finite-difference Γ-point phonons with their ground state (4 atoms, 128 k-points): 20 s on 16 vCPUs (AMD EPYC).", "r²SCAN DFPT permittivity and Born charges with their ground state (4 atoms, 128 k-points, 336-point k-mesh for the density and further k-points of its own for the field's response): 75 s on 4 vCPUs (Intel Xeon).", "Together these used 10 vCPU-minutes."]}}